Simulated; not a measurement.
{"film": "amorphous In–Ga–Zn oxide (In:Ga:Zn = 1:3:2)", "defect": "an oxygen vacancy", "method": "Plane-wave PAW DFT in VASP 6.6.1, with the potentials In_d, Ga_d_GW, Zn, O and H, at 450 eV, in a periodic amorphous cell of about 72 metal atoms, made self-consistent at the one k-point (¼, ¼, ¼). Each run begins with a rough one in PBEsol, which in a charged cell gives a BRMIX warning, as it starts from neutral atoms. Every run is a single point at a structure that r²SCAN relaxed in our DFT code, in a cell that a learned potential had quenched. A defect's structure is a minimum from a search about one site. It needn't be the lowest there, nor its charge the stable one. The cell has one defect for about 100 O, and a uniform background cancels any charge. Its O are matched to the perfect film's by the least movement, which also names any vacant site, and a distance from the defect is from the nearest of that site and its H. r²SCAN and LAK are meta-GGAs, and HSE06 is a screened hybrid. A quadrupole coupling, as NMR sees it, is C_Q = eQV_zz/h, where V_zz is the largest principal value in size of the electric field gradient at the nucleus, with the atoms at rest and no spin. η is that tensor's asymmetry, from 0 to 1, and near 1 the sign of C_Q means little. Q is 2.85783 for ²H, −25.58 for ¹⁷O, 772 for ¹¹⁵In, 107 for ⁷¹Ga and 122 for ⁶⁷Zn, in mb (Pyykkö, Mol. Phys. 116, 1328, 2018), the last good to 8%. The cores are frozen, so their polarisation is left out. The atoms described are any H, any hydroxyl's O, the nearest metal to any H on metal and, where electrons are trapped, the nearby metal or pair of metals whose spheres gain most s electrons in r²SCAN. Beside an H, those must also match the metals that hold the electrons in our DFT code. If that leaves no O or no metal, the most changed one is added, which is that within 4 Å whose 1s level the defect moves most, up or down. In, Ga and Zn count as bonded to O within 2.65, 2.35 and 2.5 Å, and to H within 2.45, 2.2 and 2.25, and H to O within 1.3.", "film's_making": "The film is modelled by 8 cubic, periodic and stoichiometric cells of 168 atoms, with no surface and no hydrogen of their own. A learned potential cooled each from a melt, at 10 K/ps from 1,900 to 700 K, at no pressure. r²SCAN relaxed the cells to zero pressure, though a cube keeps a shear stress of about 1 GPa, and aged them: it put a vacancy (neutral, and +2) or a proton at each O, or a hydride beside each metal atom, relaxed, undid that and relaxed again, and kept any form that was over 0.04 eV lower with no O–O or metal–metal bond. A wider search can still find lower ones. A sputtered or ALD film isn't made so, and its structure may differ.", "known_errors": "Against PySCF's r²SCAN with all electrons in 11 small molecules, the gradients at In, Ga and Zn were on average 10 to 12% too small with the usual potentials, and 2 to 4% with semicore ones, which free the next s and p shells. With either they were about 4% too small at O, and 3% too large at H. In four cells of amorphous InGaZnO₄, semicore potentials raised In's by 10%, Ga's by 9% and Zn's by 4%. No value here is corrected for that. In five defects' cells with the usual potentials, a cutoff of 600 eV or four k-points moved an element's in r²SCAN by under 1% on average. No larger cell was tried, and no second code has repeated a film.", "lab_check": "Against seven measured couplings of Zn, Ga and O in crystalline oxides and hydroxides, r²SCAN's median miss was 20%, which misses our bar of 15%, LAK's 20% and HSE06's 18%. r²SCAN's were 20 to 26% too small at three Ga, 43% at the one Zn, and up to 17% too large at three O. With semicore potentials, which we tried afterwards, its median miss was 18%. We found none at In or H, or in a film.", "series": "Quadrupole couplings: oxygen vacancies in amorphous In–Ga–Zn oxide (In:Ga:Zn = 1:3:2)", "cell": {"name": "cell 3, site 156", "atoms_with_no_defect": "In12 Ga36 Zn24 O96", "side_Å": 12.78, "film's_density_g/cm³": 5.48}, "charge": "+2", "metals_about_the_vacant_site_in_the_perfect_film": "Ga3", "atoms_within_4_Å_of_the_defect_or_described_below,_by_their_numbers_in_this_cell,_xyz_in_Å": "the vacant site: 0.00 0.00 0.00; Ga 35: -1.02 -1.28 1.65; O 109: 0.40 -0.38 2.28; O 159: -0.17 -2.50 0.49; Ga 13: 1.65 0.90 1.83; O 73: 0.86 1.58 -2.14; Ga 16: -0.91 1.82 -1.96; Ga 32: 2.31 0.72 -1.50; O 132: -2.55 -0.35 1.31; O 155: 2.64 1.20 0.27; Zn 53: 1.58 -2.40 -0.57; O 156: -1.82 2.31 -0.48; O 120: 2.29 -1.05 -1.63; O 157: 0.56 2.40 1.98; Zn 55: -1.25 2.65 1.29; O 166: -1.72 0.50 -2.94; Ga 47: -1.11 -3.38 -0.88; O 145: -2.60 -2.43 -1.19; Zn 67: -3.57 -1.17 -0.12; O 101: 0.34 -3.30 -2.03", "nuclei": [{"nucleus": "¹⁷O of atom 132", "is": "the most changed O within 4 Å", "neighbours_(and_how_many_O_each_metal_has)": "Ga at 1.82 Å (4 O), Zn at 1.94 Å (4 O), Zn at 1.98 Å (4 O)", "from_the_defect_Å": 2.89, "in_the_perfect_film": "Ga at 1.85 Å (5 O), Zn at 1.92 Å (4 O), Zn at 1.94 Å (4 O)", "moved_from_there_Å": 0.13, "in_the_perfect_film_in_r²SCAN": {"C_Q_MHz": 5.03, "η": 0.38}, "C_Q_MHz": {"r²SCAN": 4.79, "LAK": 4.47, "HSE06": 4.92}, "η": {"r²SCAN": 0.6, "LAK": 0.59, "HSE06": 0.63}}, {"nucleus": "⁷¹Ga of atom 13", "is": "the most changed metal within 4 Å", "neighbours": "O at 1.85, 1.86, 1.87 and 1.91 Å; nearest metal Zn at 2.88 Å", "from_the_defect_Å": 2.62, "in_the_perfect_film": "O at 1.83, 1.84, 1.86 and 1.88 Å; nearest metal Ga at 2.83 Å", "moved_from_there_Å": 0.83, "in_the_perfect_film_in_r²SCAN": {"C_Q_MHz": 20.2, "η": 0.36}, "C_Q_MHz": {"r²SCAN": 26.5, "LAK": 26.4, "HSE06": 27.3}, "η": {"r²SCAN": 0.27, "LAK": 0.27, "HSE06": 0.27}}], "other_atoms_within_4_Å": {"columns": "the atom (and its neighbours), its distance from the defect in Å, C_Q in MHz in the perfect film in r²SCAN, the same here in r²SCAN, LAK and HSE06, and η here in r²SCAN", "rows": ["Ga 35 (4 O, was 5 O) 2.32 14.6 21.8 21.8 22.6 0.50", "O 109 (Ga2Zn) 2.34 5.67 5.76 5.34 5.95 0.48", "O 159 (Ga3Zn) 2.55 1.66 2.29 2.12 2.39 0.76", "O 73 (Ga2Zn) 2.80 4.88 5.50 5.06 5.71 0.79", "Ga 16 (4 O) 2.83 15.9 25.8 25.8 26.7 0.56", "Ga 32 (4 O) 2.85 -18.6 -17.8 -17.8 -18.7 0.82", "O 155 (Ga3) 2.91 5.95 6.92 6.54 7.08 0.54", "Zn 53 (4 O) 2.93 26.6 27.9 28.4 28.4 0.63", "O 156 (InGaZn) 2.98 5.25 5.37 5.00 5.56 0.62", "O 120 (GaZn2) 3.01 5.58 5.70 5.24 5.88 0.54", "O 157 (Ga2Zn) 3.16 5.21 5.94 5.56 6.09 0.49", "Zn 55 (4 O, was 3 O) 3.20 45.3 37.6 38.4 38.2 0.35", "O 166 (Ga2Zn) 3.45 4.54 4.56 4.19 4.74 0.61", "Ga 47 (4 O) 3.67 22.1 17.6 17.8 18.4 0.98", "O 145 (InGaZn) 3.75 5.17 5.11 4.67 5.33 0.86", "Zn 67 (4 O) 3.75 11.4 16.6 16.9 17.1 0.11", "O 101 (InGa2Zn, was Ga2Zn) 3.89 4.13 4.09 3.89 4.22 0.22"]}, "run_times": ["r²SCAN ground state, with core levels and field gradients, in VASP, 2 runs (167 to 168 atoms): 692 to 757 s each on 16 vCPUs (AMD EPYC).", "LAK ground state, with core levels and field gradients, in VASP (167 atoms): 1,071 s on 16 vCPUs (AMD EPYC).", "HSE06 ground state, with core levels and field gradients, in VASP (167 atoms): 4,040 s on 16 vCPUs (AMD EPYC)."]}